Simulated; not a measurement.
{"formula": "TiNF", "space_group": "Pmmn", "property": "orbital make-up of the electronic states", "method": {"name": "r²SCAN+rVV10, with Löwdin's projections of the states", "program": "our DFT code", "known_error": "In our tests on 61 crystals, our DFT code and VASP agreed within 0.05 eV on a centre and 1 point on a share nine times in ten, but another choice of orbitals often changes a share by 10 to 60% of itself, and typically moves a centre by 0.1 eV, or by 0.3 for an early metal's d and 0.7 for a metal's p."}, "notes": ["Our DFT code projects the states on free atoms' orbitals, made orthogonal by Löwdin's method, and our own script averages over energy, so counts and shares are approximate.", "A shell's centre is the mean energy of the middle 80% of its filled states, over all its element's atoms, and its marks are the means around their 10% and 90% points. Its count includes its share of the bonds, so a formally empty shell has one too.", "What a shell has below the lowest energy that is counted, as in the 2s bands of N, O and F, is left out, so its count can be short.", "Energies are from the valence-band top, and states are counted down to −12 eV. A shell may have gaps between its marks, so its centre is a mean and needn't be a level. Weight in a distant band can pull a mark far out, and the centre too.", "The shares of the highest filled and the lowest empty state are means over any states that are degenerate with them. Those within 0.3 eV can differ, since a flatter band nearby can outweigh that state.", "The rest of the states lies in shells that aren't named, such as most elements' outer s, or in no orbital, as between the atoms. Most metals' empty p shells aren't projected on, so their neighbours' counts and shares take in part of that weight."], "caution": "The crystal's structure or ground state is in some doubt; see the notes after the results.", "values": {"filled_shells": {"Ti 3d": {"electrons_per_atom": 2.0, "centre_eV": -4.23, "lower_mark_eV": -6.2, "upper_mark_eV": -2.1}, "N 2p": {"electrons_per_atom": 4.1, "centre_eV": -3.31, "lower_mark_eV": -5.6, "upper_mark_eV": -1.5}, "F 2p": {"electrons_per_atom": 5.6, "centre_eV": -5.58, "lower_mark_eV": -6.4, "upper_mark_eV": -3.8}}, "shares_within_0.3_eV_of_the_valence_band_top_percent": {"N 2p": 89, "Ti 3d": 8, "the rest": 3}, "shares_within_0.3_eV_of_the_conduction_band_bottom_percent": {"Ti 3d": 90, "N 2p": 8, "F 2p": 1, "the rest": 1}, "shares_of_the_highest_filled_state_percent": {"N 2p": 96, "Ti 3d": 1, "the rest": 2}, "shares_of_the_lowest_empty_state_percent": {"Ti 3d": 100}}, "structure": {"origin_choice": 2, "cell": {"a": 3.049, "b": 3.927, "c": 5.692}, "sites": [["Ti", "2a", 0.25, 0.25, 0.1435], ["N", "2b", 0.25, 0.75, 0.082], ["F", "2b", 0.25, 0.75, 0.6233]], "relaxed_in": "r²SCAN+rVV10", "starting_structure": "a calculated one from the Alexandria database"}, "ground_state": {"method": "r²SCAN+rVV10", "program": "our DFT code", "energy_above_hull_meV_per_atom": 60, "magnetic_order": "none"}, "notes_on_the_results": {"notes": ["The remaining notes are on the crystal's structure and ground state.", "Another structure of this formula, one built by analogy with a form of ZrNF, in space group P4/nmm, lies 22 meV per atom below the crystal.", "At its size, the gap in r²SCAN+rVV10 is typically 20 to 40% too narrow, by our tests, and can be under half the real one."]}, "run_times": {"this_property": ["Our DFT code, r²SCAN+rVV10 single point with density of states (6 atoms, 400 k-points, 2,520-point k-mesh for the density of states): 10 s on 16 vCPUs (AMD EPYC)."]}}